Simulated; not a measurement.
{"formula": "Sr3Al3Ge2SbO14", "space_group": "P321", "property": "surface energy and band edges", "of": {"face": "(1 0 -1 1)", "terminations": ["Sr, with O at 0.12 Å beneath it as cut", "O, with Al at 0.47 Å beneath it as cut"]}, "method": {"name": "r²SCAN on a slab", "program": "dft"}, "notes": ["The cut breaks 12.3 Sr–O (2.53 to 2.91 Å), 2.7 Al–O (1.76 Å), 1.4 Ge–O (1.76 Å) and 1.4 Sb–O (1.98 Å) bonds per nm², for the two new faces together.", "The slab's two sides differ, so its energy and stress are their means, and any pair of numbers is in the order of the terminations.", "The slab is bare and stoichiometric. A learned potential (PET-OMat) chose its cut.", "The values leave out spin–orbit coupling.", "The remaining notes are on the crystal's structure and ground state.", "The gap in r²SCAN is typically 20 to 30% too narrow, by our tests."], "caution": "Some of these results are doubtful; see the notes after them.", "structure": {"cell": {"a": 8.311, "c": 5.051}, "sites": [["Sr", "3e", 0.4259, 0, 0], ["Al", "3f", 0.7512, 0, 0.5], ["Ge", "2d", "1/3", "2/3", 0.4771], ["Sb", "1a", 0, 0, 0], ["O", "2d", "1/3", "2/3", 0.8167], ["O", "6g", 0.0968, 0.2195, 0.7633], ["O", "6g", 0.1586, 0.6998, 0.334]], "relaxed_in": "r²SCAN", "starting_structure": "a calculated one from the Materials Cloud three-dimensional crystals database, as copied in the data set Massive Atomic Diversity", "slab": {"atoms": 115, "thickness_A": 20.7, "surface_cell": {"a": 8.31, "b": 9.73, "gamma": 64.7}}}, "values": {"mean_surface_energy_J_per_m2": null, "ionisation_energy_eV": null, "electron_affinity_eV": null}, "ground_state": {"method": "r²SCAN", "program": "dft", "energy_above_hull_meV_per_atom": 0, "magnetic_order": "none"}, "notes_on_the_results": {"notes": ["As cut, the slab has an electric field inside, from a polar cut or from charge that passes between its sides, and it wasn't relaxed. Another termination of this face needn't have one. Such a field tilts a slab's levels, and makes its energy depend on its thickness. So its figures are unreliable, and none is given as a value."], "on_the_method": {"known_error": "None applies, since it gives no value."}}, "run_times": {"this_property": ["The learned potential PET-OMat, first guess at the structure, which DFT may not use (23 atoms): 11 s on 4 vCPUs (Intel Xeon).", "The learned potential PET-OMat, screening and relaxations of candidate slabs, 5 runs (at most 128 atoms): from 2.1 min (1 face) to 12 min (12 faces) on 16 vCPUs (AMD EPYC), summing to 22 min.", "r²SCAN relaxation in a fixed cell, 5 runs (cell with vacuum): from 44 s (46 atoms, 8 k-points, 7 steps) to 5.3 min (115 atoms, 20 k-points, 6 steps) on 16 vCPUs (AMD EPYC), summing to 12 min.", "r²SCAN single point, 19 runs: from 33 s (69 atoms, 12 k-points, cell with vacuum) to 8.8 min (138 atoms, 36 k-points, cell with vacuum) on 16 vCPUs, summing to 63 min.", "r²SCAN single point, 7 runs: from 16 s (23 atoms, 48 k-points) to 66 s (23 atoms, 108 k-points) on 4 vCPUs (AMD EPYC), summing to 4.1 min.", "r²SCAN single point with band energies, 2 runs (cell with vacuum): 84 s (69 atoms, 12 k-points, bands at 22 k-points) and 10 min (115 atoms, 42 k-points, bands at 17 k-points) on 16 vCPUs (AMD EPYC).", "r²SCAN single point with band energies (23 atoms, 36 k-points, bands at 1 k-point): 16 s on 4 vCPUs (AMD EPYC).", "HSE06 single point with band energies (23 atoms, 36 k-points, bands at 2 k-points): 2.6 min on 16 vCPUs (Intel Xeon).", "HSE06 single point, 2 runs (cell with vacuum): 10 min (46 atoms, 6 k-points) and 1.7 h (69 atoms, 9 k-points) on 16 vCPUs (AMD EPYC).", "Together these used 60 vCPU-hours.", "These runs were for 6 cuts of its faces together."]}}